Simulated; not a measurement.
{"material": "amorphous SiO₂/largely crystalline HfO₂ with an oxide layer of 75% Ho and 25% Ba", "family": "dipole layers between amorphous silica and largely crystalline hafnia", "design": {"dopant": "Ba", "codopant": "Ho", "share": 75}, "added_cations_1e14_per_cm2": {"Ba": 1.81, "Ho": 5.44}, "method": "Learned potentials made this structure. NEP89 quenched the two films, and PET-MAD relaxed them, and then, with every mass set to 25 u, melted the middle of the stack at 5000 K, held it at 3200 K for 4.5 ps, cooled it to 1400 K in 9 ps and then to 100 K, and relaxed it. r²SCAN in our DFT code at 500 eV (PAW, Γ point, dipole correction) then relaxed it for up to 12 steps, towards 0.12 eV/Å. Atoms tagged 0 stayed where the potentials put them, and those tagged 2 moved as one body. The undoped stacks' and crystalline oxides' values were calculated beforehand in our DFT code, with the same PAW files. A threshold shift is the vacuum step of a blank, which is the same stack with a layer of HfO₂, less this stack's. The learned potential is poor for open 4f shells, so it melted Y in place of Ho, and only the DFT relaxation tells the two apart. There Ho is trivalent, with its 4f electrons held in the core, so their levels are left out of the gap.", "check_against_measurements": "This method missed its check: for six elements, differences between mean shifts were 0.32 V off, where 0.25 was allowed and predicting no change gives 0.44. That supports a large change's direction, and not its size. The other quantities are unchecked. No measured shift was compared for Ba. No measured shift was compared for Ho.", "limits": "There is no silicon channel, gate metal or fixed charge, and the layer was put at the interface by hand. The potentials have no explicit long-range electrostatics. PET-MAD's energies favour large dipoles more than r²SCAN's do, so it probably exaggerates differences between layers. The slab's free faces can set its gap. The melt's height is fixed by an assumed volume for each oxide, which the added thickness mostly repeats.", "note": "This is one small glass. Its step scatters from glass to glass by 0.6 to 1.2 V, depending on the layer, so only the mean of many is a prediction. A state's shares are as our DFT code divides it among the atoms, and another division would give other shares.", "caution": "Some of these results are doubtful; see the notes after them.", "zero_of_the_shifts": "The blank only adds HfO₂ to HfO₂, which should shift nothing, yet its vacuum step lies 0.26 ± 0.05 V from that of the stack with no layer, for an unknown cause. So the zero of these shifts is unsure by about that much, and those from the blank were mostly more negative than the measured ones.", "threshold_shift_of_all_cells_V": {"mean": -0.553, "standard_error": 0.078, "cells": 128, "mean_from_the_stack_with_no_layer": -0.289}, "r2SCAN": {"vacuum_step_hafnia_less_silica_eV": -1.434, "slab_gap_eV": 4.548, "highest_filled_state_shares": {"Si": 0.0, "O": 0.94, "Hf": 0.04, "Ho": 0.01, "Ba": 0.01}, "lowest_empty_state_shares": {"Si": 0.0, "O": 0.4, "Hf": 0.6, "Ho": 0.0, "Ba": 0.0}, "threshold_shift_V": -0.871, "largest_force_left_eV_per_angstrom": 0.316, "dopants": {"Ba": {"effective_coordination_number": 7.23, "oxygen_bond_angstrom": 2.721, "share_of_its_oxygens_on_Si": 0.53, "share_of_its_oxygens_on_Hf": 0.67}, "Ho": {"effective_coordination_number": 5.36, "oxygen_bond_angstrom": 2.262, "share_of_its_oxygens_on_Si": 0.55, "share_of_its_oxygens_on_Hf": 0.5}}, "Si_O_Si_bridges": 41, "oxygens_on_one_Si": 14, "O_O_bonds": 0}, "structure_from_the_learned_potentials": {"cell_angstrom": [10.5, 10.5, 29.0], "elements": "Si O Si Si Si O O Si O O Si O O O O O Si O Si O O O O Si O Si Si O O O O Si O O O Si Si Si O O O Si Si Si Si O Si O O O O O O Si O O Si O O O O O O O O O Si O O Si O O Hf Hf O O O O Hf O Hf O O O O O O O Hf O O O O Hf Hf O O O Hf Hf O O Hf Hf O O O Hf O O O O O O O Hf Hf O Hf O O O O O O O O Hf O Hf O Hf Hf O O Hf O Hf O Hf O Hf Hf O Ho O O Ho O O Ho O O Ho Ho O O Ba O O O Ho Ba", "tags": "0001010000011000011101010110001101000011101101101010110000110100111010112122212111221112112122221221222122112211222122111122111212112112212211111111111111111111111", "positions_angstrom": [[4.517, 4.554, 6.001], [3.075, 4.313, 6.694], [4.161, 9.939, 6.018], [5.189, 8.774, 12.677], [8.043, 7.101, 6.084], [4.257, 0.459, 10.031], [4.951, 3.144, 5.344], [3.866, 0.668, 8.499], [1.1, 3.578, 8.361], [8.564, 9.489, 8.45], [5.426, 1.963, 6.361], [9.177, 9.096, 10.973], [0.261, 2.219, 12.191], [9.339, 2.092, 8.089], [1.422, 2.11, 6.254], [8.844, 5.83, 5.487], [1.598, 0.598, 6.834], [6.042, 8.331, 13.96], [5.65, 0.563, 10.853], [0.921, 8.774, 12.404], [9.036, 8.365, 6.146], [6.71, 5.38, 11.982], [6.899, 2.22, 6.927], [4.645, 4.038, 15.179], [2.257, 0.732, 8.313], [5.664, 6.197, 11.04], [9.765, 8.909, 12.491], [7.51, 6.721, 7.581], [4.508, 1.939, 7.715], [8.569, 0.456, 6.192], [3.584, 8.777, 12.988], [2.136, 8.08, 13.22], [5.689, 4.797, 7.108], [1.868, 8.13, 14.807], [2.621, 10.382, 5.799], [6.006, 6.187, 7.88], [9.541, 4.578, 6.203], [8.461, 1.982, 6.708], [2.372, 6.5, 12.842], [5.935, 6.077, 9.471], [9.192, 9.886, 13.633], [9.264, 9.726, 6.982], [1.503, 2.354, 15.613], [3.208, 5.184, 12.429], [1.624, 3.633, 6.808], [6.819, 10.267, 10.07], [1.1, 3.408, 12.909], [5.227, 0.574, 5.546], [5.504, 7.753, 11.45], [0.638, 4.596, 5.943], [0.722, 3.504, 16.429], [5.017, 7.252, 7.159], [5.898, 2.11, 11.115], [8.427, 10.126, 9.976], [9.304, 4.631, 7.836], [4.519, 5.859, 5.01], [5.155, 7.275, 5.533], [0.322, 10.137, 7.027], [3.585, 4.314, 16.353], [8.972, 1.074, 10.553], [6.736, 7.377, 5.149], [0.193, 4.628, 13.403], [4.384, 8.617, 5.112], [4.37, 9.854, 7.658], [9.19, 7.459, 12.974], [9.657, 3.584, 10.284], [9.348, 2.395, 11.399], [8.979, 3.137, 5.686], [2.245, 4.012, 11.911], [10.008, 3.449, 8.721], [5.896, 5.001, 15.537], [9.29, 5.13, 17.848], [3.62, 2.825, 22.47], [1.829, 6.475, 19.777], [8.864, 1.414, 21.985], [3.623, 1.453, 23.944], [1.873, 3.943, 22.168], [3.872, 5.321, 19.59], [0.122, 2.828, 22.465], [7.1, 2.187, 20.272], [5.253, 1.414, 19.831], [1.787, 5.099, 18.24], [5.369, 1.414, 21.984], [3.618, 6.713, 23.915], [1.88, 2.536, 18.502], [0.183, 7.793, 20.288], [9.394, 2.191, 18.156], [1.876, 9.2, 22.156], [5.468, 6.545, 19.859], [8.931, 7.744, 18.367], [7.121, 4.273, 23.988], [2.8, 1.497, 16.123], [3.618, 4.271, 23.99], [0.124, 8.083, 22.436], [5.369, 5.421, 23.554], [8.869, 3.94, 22.173], [0.09, 0.066, 20.176], [3.627, 9.509, 23.974], [8.874, 0.158, 23.562], [10.434, 9.141, 18.701], [5.369, 3.941, 22.178], [0.123, 4.273, 23.983], [7.124, 8.079, 22.44], [3.439, 3.776, 18.385], [0.12, 6.713, 23.908], [5.366, 6.668, 21.962], [3.822, 9.562, 16.676], [8.816, 6.337, 19.718], [5.378, 9.198, 22.159], [1.873, 6.673, 21.958], [5.584, 10.327, 18.581], [10.122, 9.45, 16.698], [7.118, 1.455, 23.946], [0.125, 9.51, 23.974], [0.123, 1.454, 23.935], [8.938, 1.317, 19.889], [3.625, 8.08, 22.438], [7.118, 6.713, 23.917], [7.694, 5.01, 16.561], [6.998, 5.473, 19.109], [0.056, 5.277, 20.039], [4.976, 2.421, 18.045], [8.865, 6.669, 21.959], [7.128, 9.51, 23.979], [7.107, 7.848, 20.262], [3.662, 2.67, 20.316], [0.102, 2.613, 20.355], [1.872, 5.421, 23.547], [7.138, 10.189, 16.303], [7.118, 2.827, 22.471], [4.163, 4.7, 13.696], [7.076, 8.842, 18.052], [8.871, 5.421, 23.549], [1.759, 10.277, 18.328], [8.482, 10.207, 18.798], [5.376, 0.159, 23.563], [1.877, 1.416, 21.983], [0.181, 3.782, 18.544], [8.873, 9.198, 22.157], [1.876, 0.159, 23.56], [3.581, 0.115, 20.104], [1.814, 1.149, 19.92], [3.575, 9.152, 18.703], [3.548, 7.806, 20.324], [8.779, 5.381, 12.982], [5.185, 2.568, 14.751], [5.506, 10.311, 12.29], [1.648, 9.982, 16.059], [8.627, 5.932, 15.075], [1.983, 2.894, 14.153], [6.128, 3.292, 12.731], [0.395, 1.183, 15.365], [7.943, 3.167, 16.004], [8.046, 8.38, 14.885], [5.017, 0.902, 16.42], [1.868, 7.808, 18.23], [8.282, 3.056, 12.437], [0.698, 5.985, 15.894], [7.054, 7.443, 16.603], [4.241, 5.434, 11.236], [5.165, 7.786, 18.32], [8.903, 1.184, 16.281], [4.52, 7.237, 15.788]]}, "structure_after_r2SCAN": {"cell_angstrom": [10.5, 10.5, 29.0], "elements": "Si O Si Si Si O O Si O O Si O O O O O Si O Si O O O O Si O Si Si O O O O Si O O O Si Si Si O O O Si Si Si Si O Si O O O O O O Si O O Si O O O O O O O O O Si O O Si O O Hf Hf O O O O Hf O Hf O O O O O O O Hf O O O O Hf Hf O O O Hf Hf O O Hf Hf O O O Hf O O O O O O O Hf Hf O Hf O O O O O O O O Hf O Hf O Hf Hf O O Hf O Hf O Hf O Hf Hf O Ho O O Ho O O Ho O O Ho Ho O O Ba O O O Ho Ba", "tags": "0001010000011000011101010110001101000011101101101010110000110100111010112122212111221112112122221221222122112211222122111122111212112112212211111111111111111111111", "positions_angstrom": [[4.517, 4.554, 6.001], [3.075, 4.313, 6.694], [4.161, 9.939, 6.018], [4.877, 8.279, 12.625], [8.043, 7.101, 6.084], [4.233, 0.498, 10.033], [4.951, 3.144, 5.344], [3.866, 0.668, 8.499], [1.1, 3.578, 8.361], [8.564, 9.489, 8.45], [5.426, 1.963, 6.361], [9.04, 9.019, 10.984], [0.122, 1.74, 11.957], [9.339, 2.092, 8.089], [1.422, 2.11, 6.254], [8.844, 5.83, 5.487], [1.598, 0.598, 6.834], [5.775, 7.824, 13.867], [5.509, 0.29, 11.009], [0.647, 8.5, 12.478], [9.036, 8.365, 6.146], [6.581, 5.005, 11.965], [6.899, 2.22, 6.927], [4.075, 3.35, 14.918], [2.257, 0.732, 8.313], [5.513, 5.75, 10.996], [9.482, 8.655, 12.5], [7.51, 6.721, 7.581], [4.508, 1.939, 7.715], [8.569, 0.456, 6.192], [3.29, 8.217, 13.048], [1.821, 7.513, 13.038], [5.689, 4.797, 7.108], [1.504, 7.279, 14.595], [2.621, 10.382, 5.799], [6.006, 6.187, 7.88], [9.541, 4.578, 6.203], [8.461, 1.982, 6.708], [2.056, 6.086, 12.277], [5.946, 5.877, 9.451], [8.737, 9.51, 13.659], [9.264, 9.726, 6.982], [1.092, 1.558, 15.338], [2.937, 4.716, 12.139], [1.624, 3.633, 6.808], [6.647, 9.985, 10.151], [0.96, 2.906, 12.714], [5.227, 0.574, 5.546], [5.146, 7.279, 11.395], [0.638, 4.596, 5.943], [0.199, 2.656, 16.122], [5.017, 7.252, 7.159], [5.905, 1.673, 11.635], [8.245, 9.982, 9.964], [9.304, 4.631, 7.836], [4.519, 5.859, 5.01], [5.155, 7.275, 5.533], [0.322, 10.137, 7.027], [3.156, 3.644, 16.201], [8.7, 0.991, 10.339], [6.736, 7.377, 5.149], [0.107, 4.185, 13.183], [4.384, 8.617, 5.112], [4.37, 9.854, 7.658], [8.956, 7.153, 12.828], [9.626, 3.511, 10.292], [9.238, 2.17, 11.248], [8.979, 3.137, 5.686], [2.068, 3.457, 11.656], [10.008, 3.449, 8.721], [5.481, 4.212, 15.127], [8.652, 4.189, 17.471], [3.053, 1.924, 22.166], [1.283, 5.578, 19.484], [8.297, 0.513, 21.68], [3.056, 0.552, 23.64], [1.306, 3.042, 21.863], [3.3, 4.437, 19.339], [-0.445, 1.927, 22.161], [6.55, 1.282, 19.974], [4.711, 0.515, 19.535], [1.213, 4.165, 18.002], [4.802, 0.513, 21.68], [3.051, 5.812, 23.611], [1.306, 1.635, 18.202], [-0.332, 6.918, 19.992], [8.788, 1.242, 17.729], [1.308, 8.298, 21.852], [4.906, 5.651, 19.585], [8.405, 6.81, 18.103], [6.554, 3.372, 23.684], [2.358, 0.706, 15.906], [3.05, 3.37, 23.686], [-0.443, 7.182, 22.132], [4.802, 4.52, 23.249], [8.302, 3.039, 21.869], [-0.45, -0.805, 19.861], [3.06, 8.608, 23.67], [8.307, -0.743, 23.257], [9.874, 8.239, 18.41], [4.802, 3.04, 21.874], [-0.444, 3.372, 23.678], [6.557, 7.178, 22.136], [2.881, 2.885, 18.141], [-0.447, 5.812, 23.604], [4.799, 5.767, 21.658], [3.336, 8.771, 16.402], [8.232, 5.425, 19.478], [4.811, 8.296, 21.854], [1.306, 5.772, 21.653], [5.092, 9.43, 18.322], [9.641, 8.453, 16.347], [6.551, 0.554, 23.641], [-0.442, 8.609, 23.67], [-0.444, 0.553, 23.631], [8.376, 0.433, 19.544], [3.058, 7.179, 22.133], [6.551, 5.812, 23.612], [7.328, 4.37, 15.994], [6.458, 4.507, 19.134], [-0.546, 4.379, 19.7], [4.441, 1.536, 17.774], [8.298, 5.768, 21.654], [6.56, 8.609, 23.675], [6.524, 7.005, 19.954], [3.095, 1.769, 20.018], [-0.502, 1.728, 20.016], [1.305, 4.52, 23.242], [6.774, 9.381, 16.118], [6.551, 1.926, 22.167], [3.55, 4.309, 13.624], [6.575, 7.964, 17.807], [8.304, 4.52, 23.244], [1.215, 9.357, 18.027], [7.956, 9.214, 18.647], [4.809, -0.742, 23.258], [1.31, 0.515, 21.678], [-0.421, 2.864, 18.203], [8.306, 8.297, 21.852], [1.309, -0.742, 23.256], [3.037, -0.78, 19.784], [1.268, 0.247, 19.61], [3.062, 8.252, 18.397], [3.01, 6.924, 20.024], [8.798, 5.061, 12.442], [4.611, 1.88, 14.55], [5.097, 9.807, 12.232], [1.178, 9.158, 15.81], [8.313, 5.253, 14.568], [1.696, 2.255, 13.99], [6.333, 2.914, 13.214], [0.035, 0.363, 15.033], [7.482, 2.456, 15.161], [7.781, 7.707, 14.769], [4.517, 0.114, 16.122], [1.389, 6.877, 17.925], [8.292, 2.842, 12.336], [0.398, 5.205, 15.706], [6.679, 6.497, 16.305], [4.13, 4.897, 11.086], [4.665, 6.877, 17.99], [8.444, 0.482, 15.655], [4.158, 6.524, 15.413]]}, "notes_on_the_results": {"known_limit": "Where our DFT code holds a lanthanide's 4f shell in the core, it uses pslibrary's PAW files with an added f projector. That projector was set by agreement with VASP, so a repeat in VASP isn't wholly independent. "}, "run_times": ["melt and quench of 2 cells with the learned potential PET-MAD, 64 runs (163 atoms): 2,783 to 5,676 s each on 4 vCPUs (AMD EPYC, Intel Xeon).", "r²SCAN relaxation in our DFT code, 128 runs (163 atoms): 131 to 1,271 s each on 16 vCPUs (AMD EPYC, Intel Xeon).", "HSE06 single point in our DFT code, 4 runs (163 atoms): 660 to 1,453 s each on 16 vCPUs (Intel Xeon)."]}